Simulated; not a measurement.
{"formula": "Ga4BiAs3", "space_group": "Amm2", "property": "band gap", "method": {"name": "HSE06, without phonons or spin–orbit coupling, but for the values that name the coupling", "program": "dft", "known_error": "In our tests HSE06 closed several narrow gaps, of up to 0.3 eV, and an optical one of 0.75 eV. A zero can also be false where the real crystal has a lower symmetry."}, "caution": "The crystal's structure or ground state is in some doubt; see the notes after the results.", "structure": {"cell": {"a": 4.104, "b": 8.231, "c": 11.665}, "sites": [["Ga", "2a", 0, 0, 0], ["Ga", "2a", 0, 0, 0.4841], ["Ga", "4e", 0.5, 0.2371, 0.2298], ["Bi", "2b", 0.5, 0, 0.8603], ["As", "2b", 0.5, 0, 0.3599], ["As", "4d", 0, 0.2495, 0.6109]], "relaxed_in": "r²SCAN+rVV10", "starting_structure": "a calculated one from the Alexandria database"}, "values": {"band_gap_eV": 0.0, "band_gap_with_spin_orbit_eV": 0.0}, "ground_state": {"method": "r²SCAN+rVV10", "program": "dft", "energy_above_hull_meV_per_atom": 61, "band_gap_eV": 0.0, "band_gap_with_spin_orbit_eV": 0.0, "magnetic_order": "none"}, "notes_on_the_results": {"notes": ["The bands touch, cross or nearly do, so any gap is under 0.05 eV.", "The band edges aren't followed once the gap has closed, so how far the bands overlap or have crossed is unknown.", "When HSE06 is made self-consistent with spin–orbit coupling, any gap is still under 0.05 eV.", "The remaining notes are on the crystal's structure and ground state.", "The ground state's bands, in r²SCAN+rVV10, touch or overlap only slightly, and that functional can close a real gap."]}, "run_times": {"this_property": ["HSE06 single point with band energies (8 atoms, 105 k-points, bands at 7 k-points): 59 s on 16 vCPUs (AMD EPYC).", "HSE06+SOC single point with band energies (8 atoms, 105 k-points, bands at 3 k-points): 3.3 min on 32 vCPUs (AMD EPYC).", "Together these used 2.0 vCPU-hours."]}}